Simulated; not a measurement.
{"material": "amorphous SiO₂/largely crystalline HfO₂ with an oxide layer of 75% Ga and 25% Nb", "family": "dipole layers between amorphous silica and largely crystalline hafnia", "design": {"dopant": "Nb", "codopant": "Ga", "share": 75}, "added_cations_1e14_per_cm2": {"Ga": 5.44, "Nb": 1.81}, "method": "Learned potentials made this structure. NEP89 quenched the two films, and PET-MAD relaxed them, and then, with every mass set to 25 u, melted the middle of the stack at 5000 K, held it at 3200 K for 4.5 ps, cooled it to 1400 K in 9 ps and then to 100 K, and relaxed it. r²SCAN at 500 eV (PAW, Γ point, dipole correction) then relaxed it for up to 12 steps, towards 0.12 eV/Å. Atoms tagged 0 stayed where the potentials put them, and those tagged 2 moved as one body. The undoped stacks' and crystalline oxides' values were calculated beforehand in the DFT code, with the same PAW files. A threshold shift is the vacuum step of a blank, which is the same stack with a layer of HfO₂, less this stack's.", "check_against_measurements": "This method missed its check: for six elements, differences between mean shifts were 0.32 V off, where 0.25 was allowed and predicting no change gives 0.44. That supports a large change's direction, and not its size. The other quantities are unchecked. No measured shift was compared for Ga. No measured shift was compared for Nb.", "limits": "There is no silicon channel, gate metal or fixed charge, and the layer was put at the interface by hand. The potentials have no explicit long-range electrostatics. PET-MAD's energies favour large dipoles more than r²SCAN's do, so it probably exaggerates differences between layers. The slab's free faces can set its gap. The melt's height is fixed by an assumed volume for each oxide, which the added thickness mostly repeats.", "note": "This is one small glass. Its step scatters from glass to glass by 0.6 to 1.2 V, depending on the layer, so only the mean of many is a prediction. A state's shares are as the DFT code divides it among the atoms, and another division would give other shares.", "zero_of_the_shifts": "The blank only adds HfO₂ to HfO₂, which should shift nothing, yet its vacuum step lies 0.26 ± 0.05 V from that of the stack with no layer, for an unknown cause. So the zero of these shifts is unsure by about that much, and those from the blank were mostly more negative than the measured ones.", "threshold_shift_of_all_cells_V": {"mean": 0.107, "standard_error": 0.062, "cells": 126, "mean_from_the_stack_with_no_layer": 0.369}, "r2SCAN": {"vacuum_step_hafnia_less_silica_eV": -2.017, "slab_gap_eV": 3.846, "highest_filled_state_shares": {"O": 0.95, "Si": 0.02, "Hf": 0.01, "Nb": 0.01, "Ga": 0.01}, "lowest_empty_state_shares": {"O": 0.38, "Si": 0.0, "Hf": 0.11, "Nb": 0.48, "Ga": 0.04}, "threshold_shift_V": 1.283, "largest_force_left_eV_per_angstrom": 0.088, "dopants": {"Ga": {"effective_coordination_number": 4.27, "oxygen_bond_angstrom": 1.878, "share_of_its_oxygens_on_Si": 0.26, "share_of_its_oxygens_on_Hf": 0.65}, "Nb": {"effective_coordination_number": 4.48, "oxygen_bond_angstrom": 1.901, "share_of_its_oxygens_on_Si": 0.2, "share_of_its_oxygens_on_Hf": 0.6}}, "Si_O_Si_bridges": 42, "oxygens_on_one_Si": 12, "O_O_bonds": 0}, "structure_from_the_learned_potentials": {"cell_angstrom": [10.5, 10.5, 29.0], "elements": "O O Si O O O O O O O Si O O O Si Si O O Si Si O O Si Si O O Si O Si Si O Si Si Si Si Si O Si Si O Si O Si O O O O O Si O O O O O O Si O O O O O O O Si O O Si O O O O O O Hf Hf Hf O O O Hf O O O O O Hf O O O Hf Hf Hf O O O Hf O O O O O Hf O O O O O O O Hf O O O O Hf O Hf O O Hf Hf O O O Hf O O O O O Hf O Hf Hf Hf Hf O Hf O O O Hf O Hf O Nb O O Ga O Nb O O O Ga Ga O O O O Ga O O O Ga Ga", "tags": "1010001011010010111101101000001110001111111110101111000010000010000101112211222121112211111212222121121221212212111112122111222222211112111222211111111111111111111111", "positions_angstrom": [[8.718, 9.115, 10.035], [10.096, 2.97, 6.167], [10.153, 9.253, 10.82], [10.276, 7.886, 8.29], [8.275, 9.634, 7.646], [0.673, 5.413, 7.408], [8.388, 6.097, 10.388], [6.567, 9.819, 5.502], [1.162, 6.208, 9.808], [10.075, 10.154, 12.156], [7.968, 6.648, 6.516], [7.992, 2.055, 18.458], [10.433, 0.871, 7.711], [6.603, 4.826, 8.508], [5.954, 6.625, 12.085], [10.237, 1.318, 6.156], [2.711, 0.693, 13.413], [1.48, 9.744, 15.144], [7.889, 0.853, 15.092], [2.383, 5.611, 10.67], [8.426, 7.992, 5.66], [3.784, 1.962, 11.264], [3.105, 6.154, 13.516], [3.906, 7.888, 8.066], [3.51, 6.751, 10.669], [9.047, 0.356, 5.532], [1.273, 0.52, 8.542], [5.052, 3.951, 6.686], [8.095, 9.594, 6.034], [8.754, 8.41, 8.598], [4.667, 2.292, 13.843], [4.129, 8.251, 10.883], [3.216, 2.603, 9.885], [2.573, 0.771, 6.002], [4.541, 2.48, 7.137], [5.128, 10.182, 6.167], [3.542, 9.157, 12.041], [9.481, 1.134, 12.438], [8.906, 6.654, 11.838], [9.108, 4.279, 16.287], [7.182, 5.006, 10.022], [5.687, 7.973, 11.233], [3.396, 2.085, 12.842], [2.876, 4.183, 10.097], [2.086, 5.523, 12.298], [2.347, 10.496, 7.438], [8.232, 1.014, 13.49], [4.578, 6.407, 7.917], [9.431, 3.254, 10.212], [9.353, 1.748, 10.929], [6.009, 5.344, 11.08], [7.864, 3.617, 10.436], [7.896, 7.128, 8.085], [5.435, 1.147, 6.849], [3.135, 2.264, 6.341], [9.962, 4.317, 7.129], [9.091, 0.756, 16.2], [4.354, 2.448, 8.743], [2.32, 7.533, 7.827], [6.473, 6.124, 6.158], [8.878, 5.3, 6.406], [1.109, 0.936, 5.322], [4.03, 8.82, 9.388], [0.96, 6.769, 8.302], [9.624, 3.639, 8.576], [4.681, 8.892, 7.052], [5.628, 5.337, 7.309], [1.89, 1.794, 9.349], [3.78, 10.468, 5.243], [10.096, 7.75, 11.531], [2.313, 3.19, 13.067], [0.772, 9.923, 9.762], [5.803, 5.665, 21.747], [7.058, 2.163, 23.328], [8.875, 0.221, 18.188], [6.213, 2.114, 19.589], [8.526, 5.667, 21.933], [5.804, 2.163, 21.746], [5.766, 0.414, 23.703], [6.335, 8.423, 16.146], [5.764, 7.42, 23.702], [10.442, 2.739, 17.904], [10.242, 7.238, 15.611], [7.334, 0.173, 19.714], [0.511, 3.915, 23.694], [9.642, 7.415, 22.221], [2.53, 7.467, 16.822], [2.687, 9.398, 18.869], [4.578, 7.506, 20.111], [3.828, 0.415, 18.125], [3.272, 9.243, 14.025], [7.06, 9.162, 23.328], [9.872, 7.616, 20.113], [3.278, 2.166, 21.942], [5.806, 9.16, 21.745], [9.641, 3.915, 22.22], [0.512, 0.414, 23.695], [9.574, 5.852, 18.317], [8.528, 9.164, 21.934], [4.367, 3.787, 16.405], [0.071, 1.914, 13.364], [4.39, 7.418, 22.232], [5.33, 1.804, 17.886], [8.208, 7.413, 23.751], [2.953, 3.915, 23.754], [7.084, 9.966, 15.287], [5.765, 3.917, 23.703], [9.76, 3.905, 20.093], [8.205, 3.915, 23.747], [1.803, 9.164, 23.328], [4.764, 3.79, 20.164], [0.511, 7.415, 23.695], [6.896, 2.095, 15.518], [10.214, 0.401, 19.838], [5.51, 5.566, 19.602], [3.968, 0.663, 16.08], [0.936, 2.396, 19.662], [0.554, 5.659, 21.738], [4.698, 6.305, 13.076], [1.804, 5.663, 23.327], [7.06, 5.665, 23.328], [4.397, 6.081, 17.96], [4.802, 0.389, 20.016], [7.842, 8.898, 17.947], [9.641, 0.416, 22.222], [3.276, 9.168, 21.942], [2.952, 0.416, 23.757], [3.277, 5.667, 21.941], [0.551, 2.163, 21.74], [8.207, 0.414, 23.75], [4.392, 0.416, 22.233], [2.347, 1.494, 18.734], [9.063, 5.926, 14.98], [0.884, 9.053, 19.63], [6.167, 9.039, 19.632], [4.392, 3.918, 22.231], [0.326, 4.472, 14.575], [0.699, 5.599, 19.636], [2.363, 7.546, 13.809], [0.553, 9.16, 21.74], [8.524, 2.164, 21.934], [1.805, 2.165, 23.326], [2.95, 7.415, 23.755], [8.718, 3.923, 18.262], [7.013, 7.103, 19.551], [4.997, 2.244, 15.744], [1.63, 4.865, 17.269], [0.032, 9.174, 17.817], [0.719, 4.03, 12.803], [6.925, 4.267, 19.016], [0.634, 3.678, 16.252], [1.582, 2.202, 15.782], [4.801, 8.473, 14.973], [9.506, 5.66, 12.964], [0.975, 8.357, 16.304], [3.426, 7.682, 18.488], [1.882, 4.083, 19.872], [5.13, 9.016, 17.871], [7.401, 6.796, 15.754], [1.856, 7.178, 19.539], [3.294, 5.498, 16.572], [7.461, 6.945, 12.685], [0.071, 3.975, 11.09], [3.048, 5.255, 14.811], [8.636, 7.365, 18.721], [1.208, 0.965, 14.497]]}, "structure_after_r2SCAN": {"cell_angstrom": [10.5, 10.5, 29.0], "elements": "O O Si O O O O O O O Si O O O Si Si O O Si Si O O Si Si O O Si O Si Si O Si Si Si Si Si O Si Si O Si O Si O O O O O Si O O O O O O Si O O O O O O O Si O O Si O O O O O O Hf Hf Hf O O O Hf O O O O O Hf O O O Hf Hf Hf O O O Hf O O O O O Hf O O O O O O O Hf O O O O Hf O Hf O O Hf Hf O O O Hf O O O O O Hf O Hf Hf Hf Hf O Hf O O O Hf O Hf O Nb O O Ga O Nb O O O Ga Ga O O O O Ga O O O Ga Ga", "tags": "1010001011010010111101101000001110001111111110101111000010000010000101112211222121112211111212222121121221212212111112122111222222211112111222211111111111111111111111", "positions_angstrom": [[8.741, 9.127, 10.034], [10.096, 2.97, 6.167], [10.198, 9.239, 10.781], [10.276, 7.886, 8.29], [8.275, 9.634, 7.646], [0.673, 5.413, 7.408], [8.427, 6.074, 10.342], [6.567, 9.819, 5.502], [1.179, 6.214, 9.803], [10.183, 10.148, 12.118], [7.968, 6.648, 6.516], [8.249, 2.037, 18.239], [10.433, 0.871, 7.711], [6.603, 4.826, 8.508], [6.013, 6.648, 12.013], [10.237, 1.318, 6.156], [2.838, 0.71, 13.318], [1.663, 9.783, 15.075], [8.078, 0.898, 14.944], [2.424, 5.632, 10.628], [8.426, 7.992, 5.66], [3.875, 1.91, 11.162], [3.167, 6.192, 13.45], [3.906, 7.888, 8.066], [3.559, 6.76, 10.593], [9.047, 0.356, 5.532], [1.273, 0.52, 8.542], [5.052, 3.951, 6.686], [8.095, 9.594, 6.034], [8.754, 8.41, 8.598], [4.835, 2.297, 13.689], [4.193, 8.254, 10.819], [3.214, 2.602, 9.857], [2.573, 0.771, 6.002], [4.541, 2.48, 7.137], [5.128, 10.182, 6.167], [3.677, 9.152, 12.012], [9.616, 1.143, 12.327], [8.933, 6.669, 11.778], [9.347, 4.203, 16.109], [7.217, 4.979, 10.008], [5.754, 7.939, 11.078], [3.536, 2.077, 12.731], [2.89, 4.184, 10.086], [2.127, 5.588, 12.252], [2.347, 10.496, 7.438], [8.353, 1.073, 13.343], [4.578, 6.407, 7.917], [9.465, 3.25, 10.178], [9.461, 1.722, 10.82], [6.07, 5.312, 11.092], [7.9, 3.592, 10.438], [7.896, 7.128, 8.085], [5.435, 1.147, 6.849], [3.135, 2.264, 6.341], [9.962, 4.317, 7.129], [9.34, 0.787, 15.98], [4.354, 2.448, 8.743], [2.32, 7.533, 7.827], [6.473, 6.124, 6.158], [8.878, 5.3, 6.406], [1.109, 0.936, 5.322], [4.004, 8.863, 9.36], [0.96, 6.769, 8.302], [9.624, 3.639, 8.576], [4.681, 8.892, 7.052], [5.628, 5.337, 7.309], [1.874, 1.808, 9.347], [3.78, 10.468, 5.243], [10.143, 7.742, 11.485], [2.491, 3.227, 12.897], [0.81, 9.903, 9.735], [6.119, 5.646, 21.499], [7.374, 2.144, 23.08], [9.146, 0.21, 17.978], [6.468, 2.111, 19.345], [8.842, 5.648, 21.685], [6.12, 2.144, 21.498], [6.082, 0.395, 23.455], [6.56, 8.421, 15.968], [6.08, 7.401, 23.454], [10.724, 2.724, 17.688], [10.428, 7.21, 15.469], [7.628, 0.16, 19.49], [0.827, 3.896, 23.447], [9.958, 7.396, 21.973], [2.778, 7.469, 16.646], [2.958, 9.385, 18.669], [4.879, 7.504, 19.884], [4.101, 0.373, 17.893], [3.46, 9.293, 13.978], [7.376, 9.143, 23.08], [10.156, 7.586, 19.864], [3.594, 2.147, 21.694], [6.122, 9.141, 21.497], [9.956, 3.896, 21.972], [0.828, 0.396, 23.447], [9.839, 5.826, 18.07], [8.844, 9.145, 21.686], [4.585, 3.815, 16.211], [0.22, 1.928, 13.241], [4.706, 7.399, 21.985], [5.563, 1.802, 17.651], [8.523, 7.394, 23.503], [3.268, 3.896, 23.507], [7.28, 10.017, 15.169], [6.08, 3.898, 23.455], [10.063, 3.9, 19.859], [8.521, 3.896, 23.499], [2.119, 9.145, 23.08], [5.056, 3.776, 19.92], [0.826, 7.396, 23.447], [7.106, 2.152, 15.365], [10.498, 0.383, 19.616], [5.806, 5.556, 19.364], [4.206, 0.623, 15.849], [1.237, 2.373, 19.422], [0.87, 5.64, 21.491], [4.75, 6.356, 13.003], [2.12, 5.644, 23.079], [7.375, 5.646, 23.08], [4.672, 6.092, 17.753], [5.095, 0.373, 19.778], [8.104, 8.899, 17.736], [9.957, 0.397, 21.974], [3.592, 9.149, 21.694], [3.268, 0.397, 23.509], [3.592, 5.648, 21.693], [0.867, 2.144, 21.492], [8.523, 0.395, 23.502], [4.708, 0.397, 21.986], [2.629, 1.47, 18.48], [9.232, 5.889, 14.879], [1.15, 9.025, 19.398], [6.477, 9.018, 19.404], [4.708, 3.898, 21.983], [0.5, 4.511, 14.413], [1.02, 5.561, 19.344], [2.492, 7.602, 13.82], [0.869, 9.141, 21.492], [8.84, 2.145, 21.686], [2.121, 2.146, 23.079], [3.266, 7.396, 23.508], [8.987, 3.894, 18.078], [7.308, 7.08, 19.296], [5.209, 2.261, 15.568], [1.85, 4.912, 17.192], [0.263, 9.137, 17.611], [0.861, 3.96, 12.691], [7.189, 4.244, 18.778], [0.895, 3.728, 16.075], [1.828, 2.269, 15.563], [5.035, 8.469, 14.806], [9.499, 5.652, 12.89], [1.202, 8.302, 16.099], [3.7, 7.679, 18.3], [2.18, 4.041, 19.688], [5.394, 9.008, 17.661], [7.598, 6.757, 15.678], [2.151, 7.16, 19.355], [3.518, 5.508, 16.423], [7.504, 7.034, 12.595], [0.101, 3.983, 11.05], [3.106, 5.227, 14.703], [8.931, 7.355, 18.446], [1.326, 0.958, 14.389]]}, "run_times": ["melt and quench of 2 cells with the learned potential PET-MAD, 64 runs (166 atoms): 2,062 to 4,913 s each on 4 vCPUs (AMD EPYC, Intel Xeon).", "r²SCAN relaxation, 128 runs (166 atoms): 105 to 1,262 s each on 16 vCPUs (AMD EPYC, Intel Xeon).", "HSE06 single point, 4 runs (166 atoms): 441 to 734 s each on 16 vCPUs (AMD EPYC)."]}